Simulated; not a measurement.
{"formula": "Rb2USb3O12", "space_group": "R-3m", "property": "band gap", "method": {"name": "HSE06, without phonons or spin–orbit coupling", "program": "dft", "known_error": "We have no test on such magnets, and in our tests on 44 magnetic insulators of 3d metals HSE06 missed the measured gap by 0.7 eV on average."}, "notes": ["The least direct gap is taken within one spin.", "Spin–orbit coupling, which is left out, may narrow this gap, as it does those of UO₃'s forms by 0.4 to 1.0 eV (Wei et al., 2025).", "Without it, HSE06's gaps for four of those are 0.3 to 1.3 eV wider than the measured ones.", "HSE06's band edges were sought on its k-mesh, at points where the ground state's bands lie at or near their edges, and where its own levels pointed to a narrower gap. So a place that symmetry doesn't fix is usually taken from those bands, and is only rough.", "HSE06 with spin–orbit coupling isn't set up here for magnets.", "Coordinates of k are in the reciprocal axes of the conventional cell.", "The remaining notes are on the crystal's structure and ground state.", "Without a U, r²SCAN can turn an insulating oxide or halide with moments into a metal.", "r²SCAN can give a metal moments that are too large, or that the real one lacks, and can choose the wrong order."], "caution": "The crystal's structure or ground state is in some doubt; see the notes after the results.", "values": {"band_gap_eV": 0.06, "gap_type": "indirect", "valence_top_at": "near k = (0.27, 0.41, 0.67)", "conduction_bottom_at": "Γ", "least_direct_gap_eV": 0.2, "least_direct_gap_at": "near k = (0.44, 0.12, 0.5)", "band_gap_with_spin_orbit_eV": null, "sizes_of_the_largest_moments_within_atomic_spheres_μB": {"O": 0.12}}, "structure": {"cell": {"a": 7.288, "c": 18.981}, "sites": [["Rb", "6c", 0, 0, 0.3904], ["U", "3a", 0, 0, 0], ["Sb", "9d", 0.5, 0, 0.5], ["O", "18h", 0.1312, 0.8688, 0.9357], ["O", "18h", 0.1322, 0.8678, 0.1869]], "relaxed_in": "r²SCAN", "starting_structure": "a calculated one from the Alexandria database"}, "ground_state": {"method": "r²SCAN", "program": "dft", "energy_above_hull_meV_per_atom": 50, "band_gap_eV": 0.0, "band_gap_with_spin_orbit_eV": 0.0, "magnetic_order": "ferromagnetic", "kind_of_order_is_decided_in_this_method": false}, "notes_on_the_results": {"notes": ["Both edges belong to the minority spin.", "The remaining notes are on the crystal's structure and ground state.", "The magnetic order is undecided, since the lowest states are too close to rank with confidence.", "The ground state's Fermi level lies about 0.2 eV below a gap of about 2.0 eV, with 1 hole between them for every 18 atoms.", "Spin–orbit coupling takes the ground state's density of states at the Fermi level from 0.36 to 0.44 per eV per atom."]}, "run_times": {"this_property": ["HSE06 single point with band energies, 3 runs (18 atoms, 4×4×4 k-mesh, spin-polarised): from 6.0 min (bands at 5 k-points) to 18 min (bands at 15 k-points) on 16 vCPUs (Intel Xeon), summing to 35 min.", "PBEsol+U single point (18 atoms, 2×2×2 k-mesh, spin-polarised): 17 s on 4 vCPUs (Intel Xeon).", "HSE06 single point (18 atoms, 4×4×4 k-mesh, spin-polarised): 2.0 min on 16 vCPUs (Intel Xeon).", "Together these used 9.9 vCPU-hours."]}}